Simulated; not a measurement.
{"step": "Co(CO)3(NO)* → Co(CO)2(NO)* + CO*", "covered_by": "Al*, 13 in the cell, or 14.3 a nm²", "face": "CoAl(110)", "about": "Part of a network of reactions for the thermal atomic layer deposition of CoAl on itself. The slab was cut from the crystal at rev-vdW-DF2's lattice (a = 2.839 Å), and is 6.2 Å thick, with its lowest 50% of atoms held and Al and Co outermost. It's the face that NiAl and RhAl have lowest in rev-vdW-DF2, and its surface energy is 5% above that of CoAl's own lowest, (210), at the middle of the film's range of chemical potentials. In rev-vdW-DF2's tests of this slab with Cl, CO and an adatom, a finer k-mesh than the energies' moved an energy of adsorption by up to 0.02 eV (0.8%), a wider cell (where the site was the same) by 0.006 eV (0.3%), and more held layers by 0.04 eV (1.9%), where the percentages are of those energies' mean size. The clean slab has no moment in rev-vdW-DF2, but r²SCAN+rVV10 has a magnetic state that is 41 meV an atom lower, which isn't used.", "method": "Plane-wave PAW DFT in our DFT code. rev-vdW-DF2 made the structures and vibrations, from starts that learned potentials proposed, and r²SCAN+rVV10, optB88-vdW and RPBE are single points on those structures. optB88-vdW is close kin to rev-vdW-DF2, so their agreement shows little. RPBE has no dispersion, so it binds large fragments too weakly, to the slab and to each other. A star marks what is adsorbed. Energies are electronic, with no zero-point energy unless they say so. PET-MAD ran with D3 dispersion. The slab is Al32Co32, with its lowest 32 atoms held, in a cell of 0.91 nm² by 25 Å, with a dipole correction. Its k-mesh is 2×2 shifted for structures and 3×3 shifted for energies, which are extrapolated from a Gaussian smearing of 0.2 eV. Each energy had a search for lower electronic states. rev-vdW-DF2's also tested for a magnet, and the other methods have spin only where it found one. In a bond or a structure the slab's atoms are marked (s) and the layer's (l), and z is from the slab's highest atom under the layer alone. Atoms count as bonded within 1.22 times the sum of their covalent radii plus 0.1 Å, and hollows of different stacking aren't told apart. Wavenumbers are with the slab held still, so by the reduced mass the stretch of a bond to one of its atoms is too low, by up to about half where that atom is much the lighter. The layer is held still too, so the stretch of a heavy atom's bond to one of its light atoms can be several times too low. The layer serves as the surface. Its atoms stay near their places in the lowest arrangement found in which all touch the slab, and none of the slab's moves by over about 1.8 Å. Each energy is taken against that layer alone. Whatever the equation names is added to the whole layer. Whether such a layer would form, or last at a process's temperature, isn't tested here. Each reactant and product is at its lowest found, in a cell of its own with the whole layer.", "the_layer_alone_in_rev-vdW-DF2": {"copies_by_their_bonds": {"Al to 2 Al and 2 Co": 8, "Al to 2 Al": 3, "no bond to the slab": 2}, "contacts_of_bonding_length_between_copies": {"Al–Al": 30}}, "search": "The learned potential PET-MAD began 36 scans and 80 guesses with the bonds half made, and refined the lowest. DFT tried 1 of its lowest paths, and a lower one may exist. Moves between sites are taken to be faster than the step.", "known_errors": ["Against 15 barriers of small molecules on Ru, Rh, Ir and NiAl, derived from measurements (three are those of functionals that match molecular beams, one of them RPBE), the mean absolute error was 0.41 eV (46% of the mean size) in rev-vdW-DF2, 0.50 (55%) in r²SCAN+rVV10, 0.35 (39%) in optB88-vdW and 0.16 (18%) in RPBE. On average rev-vdW-DF2 put the 7 from the gas 0.56 eV (77%) too low, the 5 splittings on the surface 0.29 eV (31%) too low and the 3 recombinations 0.28 eV (22%) too high. In rev-vdW-DF2, 29 differences between them of over 0.2 eV (0.87 on average) were 58% off, and 86% had the right sign. So rev-vdW-DF2 missed our pass mark (0.2 eV and 25%, with differences under 50% off and 85% right in sign). RPBE met it. Trends between faces are barely tested. No measured case had a halogen, a precursor or a large ligand, or was on Mo or a silicide.", "In all 26 whole reactions that were checked against tabulated enthalpies (of metal halides, carbonyls and RuO₄), all four methods put the way from the gaseous precursor to the film too far uphill, by a mean 1.6 to 1.9 eV a molecule (47% to 57% of the mean size). Their spread doesn't show this error, and how it's shared among the steps is unknown.", "That check is of clean faces. Among spectators only two values were checked, water's binding among O on Ru and CO's barrier to burning among O on Rh (with 0.44 of a layer, against the measured 0.5), and the mean absolute error was 0.18 eV (20% of the mean size) in rev-vdW-DF2, 0.33 (37%) in r²SCAN+rVV10, 0.18 (21%) in optB88-vdW and 0.27 (30%) in RPBE. These are too few for a pass.", "A lower arrangement may exist. A fragment that is no step's reactant has seldom had such a start.", "Of 161 random states and tops on covered faces, a search twice as long from another seed found one lower by over 0.1 eV for 29 (18%), by 1.12 eV at most, and only a higher one for 25. It found one for 1 of the 2 that had none.", "In 14 random cases with no spin in the narrower cells, VASP's r²SCAN+rVV10 gave the saddles' heights over their two ends within 0.008 eV of this program's on average (1.0% of their mean size), and 0.04 eV at worst."], "outcome": "On the lowest proposed path DFT couldn't converge this step's saddle, so the barrier is only an estimate, which may be too high or too low. The top is no stationary point: DFT relaxed it with its reacting coordinates held where PET-MAD's path was highest, and with springs on any other bond within the adsorbate that was about to part. ", "top_above_the_reactants_eV": {"clean": {"r²SCAN+rVV10": 0.08, "optB88-vdW": 0.22, "RPBE": 0.0}}, "top_above_the_free_molecule_eV": {"clean": {"r²SCAN+rVV10": -3.12, "optB88-vdW": -2.65, "RPBE": -1.1}}, "in_rev-vdW-DF2": {"apart": {"Co(CO)3(NO)*": "Co to 2 Al; N to 2 Al; O to 2 Al"}, "at_the_top": {"bonds_to_the_slab_Å": {"Co1–Al(l)": [2.5, 2.56, 2.57], "C6–Al(l)": [1.99], "N8–Al(l)": [1.86, 1.91], "O9–Al(l)": [1.79]}, "own_bonds_Å": {"Co1–C2": 1.79, "C2–O3": 1.15, "Co1–C4": 1.75, "C4–O5": 1.16, "Co1–C6": 2.26, "C6–O7": 1.17, "Co1–N8": 2.11, "N8–O9": 1.46}, "bader_charge_e": -3.51, "bader_charges_e": {"Co1": -0.16, "C2": 0.93, "O3": -1.12, "C4": 0.74, "O5": -1.11, "C6": 0.48, "O7": -1.07, "N8": -1.24, "O9": -0.98}, "work_function_eV": {"the_layer_alone": 4.09, "with_it": 5.16}, "wavenumbers_cm-1": "172i 45 47 64 77 81 105 114 147 151 234 267 332 353 365 396 411 463 474 514 516 536 606 774 1863 1936 1998"}}, "doubts": ["Some of these results are doubtful; see the notes after them."], "notes_on_the_results": {"doubts": ["Co(CO)3(NO)* moves an atom of the slab or the layer by 1.6 Å, so it doesn't simply lie on the face as that was cut.", "In rev-vdW-DF2 4 of 5 starts of Co(CO)3(NO)* didn't stay as they were. The lowest of those became CoN(CO)3* + O*, 3.53 eV below the given state, which may be short-lived.", "In rev-vdW-DF2 3 of 6 starts of Co(CO)3(NO)* on the clean face didn't stay as they were. The lowest of those became CoN(CO)3* + O*, 1.91 eV below the given state, which may be short-lived.", "The top moves an atom of the slab or the layer by 0.94 Å, so it doesn't simply lie on the face as that was cut."]}, "run_times": ["a search for a fragment's layers with the learned potential PET-MAD (84 atoms): 1,540 s on 16 vCPUs (AMD EPYC).", "anneals by molecular dynamics, and relaxations with a learned potential, and not DFT (77 atoms): 107 s on one shared H100.", "relaxations with a learned potential, and not DFT (77 atoms): 1 s on one shared H100.", "rev-vdW-DF2 relaxation of a slab in our DFT code, 5 runs (77 atoms): 40 to 81 s each on 16 vCPUs (AMD EPYC, Intel Xeon).", "rev-vdW-DF2 single point on a slab in our DFT code, with a search for lower electronic states, 4 runs (77 to 86 atoms): 25 to 1,055 s each on 16 vCPUs (AMD EPYC, Intel Xeon).", "a search for a fragment's poses with the learned potential PET-MAD (86 atoms): 1,264 s on 16 vCPUs (AMD EPYC).", "a search for a step's saddles with the learned potential PET-MAD (86 atoms): 3,962 s on 16 vCPUs (Intel Xeon).", "rev-vdW-DF2 search for a saddle and its ends in our DFT code, with the learned potential PET-MAD choosing the steps (86 atoms): 781 s on 16 vCPUs (AMD EPYC).", "r²SCAN+rVV10 single point on a slab in our DFT code, with a search for lower electronic states, 2 runs (77 to 86 atoms): 106 to 115 s each on 16 vCPUs (AMD EPYC).", "optB88-vdW single point on a slab in our DFT code, with a search for lower electronic states, 2 runs (77 to 86 atoms): 29 to 33 s each on 16 vCPUs (AMD EPYC).", "RPBE single point on a slab in our DFT code, with a search for lower electronic states, 2 runs (77 to 86 atoms): 21 to 29 s each on 16 vCPUs (AMD EPYC).", "rev-vdW-DF2 force constants of an adsorbate by finite differences in our DFT code, 2 runs (86 atoms): 357 to 367 s each on 16 vCPUs (AMD EPYC, Intel Xeon)."]}